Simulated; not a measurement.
{"formula": "Sc5SnBi4", "space_group": "I4/m", "property": "plasma frequency and Fermi velocity", "method": {"name": "r²SCAN+rVV10", "program": "The DFT code and BoltzTraP2 26.3.1", "known_error": "In our tests on 28 metals, its plasma frequencies missed the measured ones by 13% in the median and were mostly too high, most of all in the magnets Fe and FeSn, at 1.7 and 2.6 times the measured."}, "notes": ["BoltzTraP2 interpolated the bands from 112 irreducible k-points. The sums over the Fermi surface are at 300 K, without spin–orbit coupling. The plasma frequency is Drude's, unscreened. All electrons are taken to have one mean free path λ, which isn't calculated. Correlations that make electrons heavier are left out."], "values": {"plasma_frequency_eV": 3.07, "rms_fermi_velocity_1e5_m_per_s": 6.31, "resistivity_times_mean_free_path_1e-16_ohm_m2": 34.4, "lowest_plasma_frequency_eV": 3.05, "highest_plasma_frequency_eV": 3.11, "resistivity_times_mean_free_path_along_best_axis_1e-16_ohm_m2": 33.7, "resistivity_times_mean_free_path_along_worst_axis_1e-16_ohm_m2": 34.8}, "structure": {"cell": {"a": 9.426, "c": 5.963}, "sites": [["Sc", "2a", 0, 0, 0], ["Sc", "8h", 0.205, 0.4009, 0], ["Sn", "2b", 0, 0, 0.5], ["Bi", "8h", 0.098, 0.6993, 0]], "relaxed_in": "r²SCAN+rVV10", "starting_structure": "a calculated one from the Alexandria database"}, "ground_state": {"method": "r²SCAN+rVV10", "program": "dft", "energy_above_hull_meV_per_atom": 54, "magnetic_order": "none"}, "notes_on_the_results": {"notes": ["The plasma frequency is 3.05 eV in the ab plane and 3.11 along c, with a root mean square of 3.07. On their own k-mesh, these sums have 0.24 states per eV and atom at the Fermi level.", "The resistivity times λ is 34.8 × 10⁻¹⁶ Ω m² in the ab plane and 33.7 along c, with a harmonic mean of 34.4."]}, "run_times": {"this_property": ["r²SCAN+rVV10 single point with band energies, 3 runs (10 atoms, 180 k-points): from 9 s (bands at 50 k-points) to 26 s (bands at 320 k-points) on 16 vCPUs (AMD EPYC), summing to 47 s.", "BoltzTraP2, band interpolation and Boltzmann transport, 2 runs (10 atoms): 4 s (4 bands, 50 irreducible k-points) and 4 s (5 bands, 112 irreducible k-points) on 4 vCPUs (AMD EPYC).", "Together these used 13 vCPU-minutes."]}}